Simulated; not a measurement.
{"formula": "YWC2", "space_group": "Pnma", "property": "Seebeck coefficient against doping and temperature", "of": {"carriers": "electrons"}, "method": {"name": "Boltzmann equation at a constant relaxation time, on HSE06's bands with spin–orbit coupling, as our own script fitted them to its levels and r²SCAN's", "program": "The DFT code and BoltzTraP2 26.3.1", "known_error": "In our tests on five undoped semimetals at 300 K, it had the wrong sign in two, and missed the measured coefficients by 8 to 79 μV/K, while it gave another, Fe₂VAl, a false gap of about 1 eV. In later tests with the DFT code on ScAs and WSi₂, whose bands overlap by over 1 eV, it had the right signs, and missed their small coefficients by up to 7 μV/K. Our only test on a doped crystal whose bands overlap by over 0.1 eV in r²SCAN was Cu₃SbSe₄, which is really a semiconductor, and there it missed measured coefficients by up to 370 μV/K. Our checks add no k-points between the lines that a note describes, so a value can occasionally be off by several times what they show, above all where many bands cross near an edge, as in a supercell."}, "notes": ["Each mass is that of one parabolic band with as many electrons and the same conductivity or Seebeck coefficient. Those are of the electrons alone, and count the undoped crystal's own among them.", "The values without an axis are for grains of all orientations side by side.", "While one sign of carrier conducts, the coefficient depends on how the relaxation time changes with energy, and not on its length. The second set of values has scattering in proportion to the density of states, which in doped crystals missed measurements by more, nearly always falling short, and sometimes had the wrong sign. Among undoped semimetals it had the measured sign in CoSi, NbP, NbAs, TaAs and ScAs, but on r²SCAN's bands not in Fe₂VAl.", "Doping only moves the Fermi level in the static crystal's bands, which is crude at 10²¹ per cm³. Phonon drag and polarons are left out, and whether the crystal can be so doped or so heated isn't calculated."], "caution": "Some of these results are doubtful; see the notes after them.", "structure": {"cell": {"a": 5.721, "b": 3.379, "c": 10.775}, "sites": [["Y", "4c", 0.0868, 0.25, 0.1372], ["W", "4c", 0.4026, 0.25, 0.8888], ["C", "4c", 0.1587, 0.25, 0.7529], ["C", "4c", 0.2206, 0.25, 0.4824]], "relaxed_in": "r²SCAN", "starting_structure": "a calculated one from the Materials Project"}, "values": {"net_doping_per_cm3": [1e+18, 1e+19, 1e+20, 1e+21], "seebeck_coefficient_microvolt_per_K": {"300 K": [0, 0, 0, 1], "600 K": [1, 1, 1, 1], "900 K": [0, 0, 0, -1]}, "seebeck_coefficient_with_scattering_by_density_of_states_microvolt_per_K": {"300 K": [10, 10, 10, 11], "600 K": [17, 17, 17, 19], "900 K": [18, 18, 18, 20]}, "seebeck_coefficient_by_axis_microvolt_per_K": {"a": {"300 K": [3, 3, 3, 6], "600 K": [7, 7, 7, 10], "900 K": [10, 10, 10, 12]}, "b": {"300 K": [5, 5, 5, 4], "600 K": [10, 10, 9, 8], "900 K": [11, 11, 11, 10]}, "c": {"300 K": [-8, -8, -8, -7], "600 K": [-14, -14, -14, -13], "900 K": [-23, -23, -23, -22]}}, "conductivity_over_relaxation_time_1e18_per_ohm_m_s": {"300 K": [220, 220, 220, 220], "600 K": [220, 220, 220, 220], "900 K": [220, 220, 220, 220]}, "conductivity_over_relaxation_time_by_axis_1e18_per_ohm_m_s": {"a": {"300 K": [120, 120, 120, 110], "600 K": [110, 110, 110, 110], "900 K": [110, 110, 110, 110]}, "b": {"300 K": [310, 310, 310, 300], "600 K": [310, 310, 310, 300], "900 K": [320, 320, 320, 310]}, "c": {"300 K": [220, 220, 220, 230], "600 K": [220, 220, 220, 230], "900 K": [220, 220, 220, 230]}}, "undoped_seebeck_coefficient_microvolt_per_K": {"300 K": 0, "600 K": 1, "900 K": 0}, "undoped_seebeck_coefficient_with_scattering_by_density_of_states_microvolt_per_K": {"300 K": 10, "600 K": 17, "900 K": 18}, "undoped_seebeck_coefficient_by_axis_microvolt_per_K": {"a": {"300 K": 3, "600 K": 7, "900 K": 10}, "b": {"300 K": 5, "600 K": 10, "900 K": 11}, "c": {"300 K": -8, "600 K": -14, "900 K": -23}}, "undoped_conductivity_over_relaxation_time_1e18_per_ohm_m_s": {"300 K": 220, "600 K": 220, "900 K": 220}, "undoped_conductivity_over_relaxation_time_by_axis_1e18_per_ohm_m_s": {"a": {"300 K": 120, "600 K": 110, "900 K": 110}, "b": {"300 K": 310, "600 K": 310, "900 K": 320}, "c": {"300 K": 220, "600 K": 220, "900 K": 220}}, "undoped_carriers_of_each_sign_per_cm3": {"300 K": 1.9e+21, "600 K": 2e+21, "900 K": 2.2e+21}, "fermi_level_above_the_conduction_band_bottom_eV": {"300 K": [0.38, 0.38, 0.39, 0.44], "600 K": [0.38, 0.38, 0.38, 0.43], "900 K": [0.37, 0.37, 0.38, 0.42]}, "conductivity_mass_in_electron_masses": {"300 K": [0.49, 0.49, 0.49, 0.56], "600 K": [0.51, 0.52, 0.52, 0.58], "900 K": [0.56, 0.56, 0.56, 0.62]}, "seebeck_mass_in_electron_masses": {"300 K": [0.98, 0.98, 0.99, 0.99], "600 K": [0.99, 0.99, 1.0, 1.0], "900 K": [1.1, 1.1, 1.1, 1.1]}, "highest_power_factor_over_relaxation_time_1e10_W_per_m_K2_s": {"900 K": null}, "doping_at_that_power_factor_per_cm3": {"900 K": null}, "seebeck_coefficient_at_that_power_factor_microvolt_per_K": {"900 K": null}, "overlap_of_these_bands_eV": 0.82}, "ground_state": {"method": "r²SCAN", "program": "dft", "energy_above_hull_meV_per_atom": 6, "magnetic_order": "none"}, "notes_on_the_results": {"notes": ["The bands are r²SCAN's, corrected by a fit to HSE06's own levels at 54 k-points. Near the edges the fit misses a point that is left out of it by about 7 meV, on average.", "The bands have an overlap of 0.82 eV. A narrow gap or an overlap can change much with the method, and these results with it. HSE06 was made self-consistent on a thin k-mesh, which can widen a narrow gap by about 0.05 eV.", "Within 0.3 eV of their bottom, the conduction bands have minima at a point near k = (0, 0.28, 0.22) (4 valleys). Here k is in the reciprocal axes of the conventional cell. Valleys with a barrier of under 15 meV between them count as one. Where two bands cross, the interpolation can make the crossing look like a valley.", "The sums count the calculated bands' states within 1.2 eV of the band edges, with BoltzTraP2's limit on the Fermi function's argument (fd._FD_XMAX) set to 60. For the second set, our script finds the mean squared velocity at each energy in bins of 0.005 meV, on up to eight randomly shifted k-meshes.", "BoltzTraP2 interpolated the bands from 2,849 k-points that symmetry leaves distinct, and misses further points in and around the overlap by about 4 meV. The crystal's lattice planes lie up to 10.8 Å apart, so each k-point near a band edge was put on a line of 12 across the zone, at right angles to those planes. As a check, the sums were repeated with lines of half as many, and with a Fourier series that is smoother from one line to the next, and on a coarser mesh of the interpolated bands, each time with other random shifts. That changes the given tables of Seebeck coefficients and conductivities by 3% or less, with a coefficient's size taken as at least 86 μV/K and at most 500. Any that it changes by over 5%, or doesn't give, is null, as is an axis's coefficient wherever its conductivity is. So is any mass or power factor that rests on one, or itself changes by over 10%, or whose best doping isn't settled.", "If the real crystal has a gap, even HSE06 may leave it too narrow or closed, since the structure was relaxed without one, which can move the bonds that set it.", "The undoped crystal's own electrons and holes change the coefficient by 10 μV/K or more up to 10²¹ per cm³ at 300 K, up to 10²¹ at 600 K and up to 10²¹ at 900 K, and the second set's often at heavier doping and lower temperature too. Those values, of which some even have their sign reversed, hang on the overlap, and on giving electrons and holes the same relaxation time.", "The undoped values hang on the overlap, and the coefficient above all on the assumption that electrons and holes have the same relaxation time.", "The highest power factor is sought among the dopings of 10¹⁷ to 10²¹ per cm³ that give the coefficient the carriers' own sign, and leave the Fermi level within 0.5 eV of the overlap. At 300 and 600 K there is no such doping."]}, "run_times": {"this_property": ["r²SCAN+SOC single point with band energies, 34 runs (16 atoms, 252 k-points): from 25 s (bands at 8 k-points) to 2.1 min (bands at 103 k-points) on 16 vCPUs, summing to 41 min.", "Gaussian-process model of a hybrid's correction to the bands, 4 runs: 2 s each on 4 vCPUs (Intel Xeon), summing to 8 s.", "HSE06+SOC single point with band energies, 4 runs (16 atoms, 30 k-points, light settings): from 7.8 min (bands at 9 k-points) to 12 min (bands at 12 k-points) on 16 vCPUs (AMD EPYC), summing to 37 min.", "BoltzTraP2, band interpolation and Boltzmann transport, 4 runs (16 atoms, 11 bands): from 86 s to 4.5 min (both of those: 2,849 irreducible k-points) on 4 vCPUs, summing to 11 min.", "BoltzTraP2, band interpolation and search for valleys (16 atoms, 11 bands, 798 irreducible k-points): 26 s on 4 vCPUs (AMD EPYC).", "Together these used 22 vCPU-hours."]}}